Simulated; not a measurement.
{"formula": "Rb2VCl5", "space_group": "Fmm2", "property": "band gap", "method": {"name": "HSE06, without phonons or spin–orbit coupling", "program": "dft", "known_error": "In our tests on 44 magnetic insulators of 3d metals, HSE06 missed the measured gap, mostly an edge of absorption, by 0.7 eV on average, and was usually too wide."}, "notes": ["Whether the gap is direct is judged in the zone of the magnetic cell, which is twice as large as the crystal's primitive cell and folds its bands.", "Excitations within a partly filled d shell can absorb light far below this gap.", "The remaining notes are on the crystal's structure and ground state.", "r²SCAN+U+rVV10 can choose the wrong magnetic order, or give one to a crystal that really has none."], "caution": "The crystal's structure or ground state is in some doubt; see the notes after the results.", "structure": {"cell": {"a": 10.192, "b": 10.597, "c": 9.04}, "sites": [["Rb", "8b", 0.25, 0.25, 0], ["V", "4a", 0, 0, 0.2107], ["Cl", "4a", 0, 0, 0.9664], ["Cl", "8c", 0, 0.2268, 0.2378], ["Cl", "8d", 0.2167, 0, 0.2811]], "relaxed_in": "r²SCAN+U+rVV10 (U = 1 eV on V)", "starting_structure": "a calculated one from the Alexandria database"}, "values": {"band_gap_eV": 3.02, "gap_type": "indirect, but nearly direct", "least_direct_gap_eV": 3.03, "sizes_of_the_largest_moments_within_atomic_spheres_μB": {"V": 1.68}}, "ground_state": {"method": "r²SCAN+U+rVV10", "program": "dft", "energy_above_hull_meV_per_atom": 69, "band_gap_eV": 1.64, "magnetic_order": "antiferromagnetic"}, "notes_on_the_results": {"notes": ["The remaining notes are on the crystal's structure and ground state.", "The crystal's relaxation moved far from the starting structure."]}, "run_times": {"this_property": ["HSE06 single point with band energies (16 atoms, 16 k-points, bands at 4 k-points, spin-polarised): 66 s on 16 vCPUs (Intel Xeon)."]}}